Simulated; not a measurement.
{"formula": "Bi2WO6", "space_group": "Pca2_1", "property": "relaxed structure and ground state", "method": {"name": "PBEsol", "program": "VASP 6.6.1", "in_general": "The crystal is relaxed with density functional theory in VASP, a plane-wave PAW code, using PBEsol, a GGA functional, with spin. DFT starts from a learned potential's guess (PET-MAD or PET-OMat) where that lies near the starting structure, and from the starting structure too where the guess goes far. A few collinear magnetic orders are tried wherever a moment survives, and the relaxation keeps the starting symmetry unless such an order lowers it. All this is at 0 K, for perfectly ordered crystals, without zero-point energy, spin–orbit coupling, a Hubbard U or long-range dispersion forces. VASP gives the energies, forces and stresses, and our own optimiser moves the atoms and the cell, with the stress corrected for the finite cutoff.", "caveats": ["Spin–orbit coupling, which is left out, may narrow this gap. In our tests on 266 insulators with bismuth, pooled over methods from PBE and r²SCAN to hybrids and G₀W₀, it took 0.45 eV off the gap in the median, and up to 1.7."]}, "values": {"volume_Å3_per_atom": 13.7, "density_g_per_cm3": 9.4, "formation_energy_eV_per_atom": -1.766, "band_gap_eV": 1.98, "least_direct_gap_eV": 1.98, "magnetic_order": "none"}, "structure": {"cell": {"a": 5.459, "b": 16.534, "c": 5.464}, "sites": [["Bi", "4a", 0.022, 0.0771, 0], ["Bi", "4a", 0.0225, 0.5772, 0.4881], ["W", "4a", -0.0038, 0.7503, 0.0229], ["O", "4a", 0.0736, 0.1418, 0.6006], ["O", "4a", 0.0787, 0.6426, 0.0878], ["O", "4a", 0.2161, 0.7703, 0.7838], ["O", "4a", 0.2272, 0.2698, 0.8386], ["O", "4a", 0.2399, 0.999, 0.2777], ["O", "4a", 0.2399, 0.4991, 0.7655]], "relaxed_in": "PBEsol", "starting_structure": "a measured one from the Crystallography Open Database", "before_relaxation": {"space_group": "Pca2_1", "cell": {"a": 5.434, "b": 16.432, "c": 5.456}, "sites": [["Bi", "4a", 0.0141, 0.0747, 0], ["Bi", "4a", 0.0261, 0.5803, 0.488], ["W", "4a", 0.0016, 0.7512, 0.015], ["O", "4a", 0.045, 0.1388, 0.595], ["O", "4a", 0.071, 0.6435, 0.078], ["O", "4a", 0.205, 0.7651, 0.771], ["O", "4a", 0.212, 0.265, 0.848], ["O", "4a", 0.238, 0.999, 0.282], ["O", "4a", 0.241, 0.5032, 0.773]]}}, "measured": ["Measured at 296 K: a = 5.434 Å, b = 16.432 Å and c = 5.456 Å (Okudera et al., Acta Crystallographica B, 2018; COD 2108252). The relaxed volume is 1.2% larger. In the measured cell, the relaxed fractional coordinates put every atom within 0.17 Å of its measured place."], "notes_on_the_results": {"notes": ["Relaxed Bi₂WO₆: space group Pca2_1, 36 atoms in the primitive cell, 13.70 Å³ per atom, 9.40 g/cm³", "Neighbours: Bi1 has 6 O at 2.20 to 2.51 Å. Bi2 has 7 O (6 at 2.20 to 2.50 and 1 at 2.99 Å) [3 more O at 3.46 to 3.56 Å]. W has 6 O (4 at 1.80 to 1.87 and 2 at 2.14 to 2.15 Å) [WO₆ octahedron, uneven bonds, angles 81 to 100°]. O1 and O2 have 1 W at 1.87 Å and 2 Bi at 2.45 to 2.51 Å. O3 has 2 W at 1.80 and 2.15 Å (160° apart). O4 has 2 W at 1.81 and 2.14 Å (152° apart) and 1 Bi at 2.99 Å. O5 and O6 have 4 Bi at 2.20 to 2.50 Å. The shortest Bi–Bi distance is 3.69 Å, Bi–W 3.83 Å and W–W 3.83 Å.", "DFT ends in this structure both from the starting structure and from a learned potential's guess.", "Formation energy: −1.766 eV per atom, from rhombohedral Bi (space group R-3m), bcc W (space group Im-3m) and O₂ molecules.", "Magnetism: no moments survive from a start with parallel spins.", "Band gap (PBEsol): 1.98 eV, direct, at Γ. Spin–orbit coupling, which is left out, may narrow this gap. In our tests on 266 insulators with bismuth, pooled over methods from PBE and r²SCAN to hybrids and G₀W₀, it took 0.45 eV off the gap in the median, and up to 1.7."]}, "run_times": {"this_calculation": ["The learned potential PET-MAD, first guess at the structure, which DFT may not use (36 atoms): 10 s on 4 vCPUs (AMD EPYC).", "VASP, PBEsol single point, 3 runs (36 atoms): from 2.8 min (12 k-points, spin-polarised, light settings) to 8.0 min (50 k-points) on 32 vCPUs, summing to 15 min.", "The learned potential PET-OMat, finite-difference Hessian to precondition DFT's relaxation, 2 runs (36 atoms): 14 to 18 s each on 4 vCPUs (AMD EPYC).", "VASP, PBEsol relaxation, 2 runs (36 atoms): 10 min (9 k-points, 7 steps) and 11 min (12 k-points, 5 steps) on 32 vCPUs (AMD EPYC).", "VASP, PBEsol single point with band energies (36 atoms, 18 k-points, bands at 51 k-points): 14 min on 32 vCPUs (AMD EPYC).", "Together these used 27 vCPU-hours."]}}